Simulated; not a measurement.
{"formula": "GaCl3", "space_group": "C2/m", "property": "band gap", "method": {"name": "HSE06, without phonons or spin–orbit coupling, but for the values that name the coupling", "program": "dft", "known_error": "In our tests on crystals of molecules or rare-gas atoms, HSE06's gap was 2 to 4.6 eV narrower than our G₀W₀'s and 3.8 narrower than one measured band gap, though 0.3 above one edge of absorption."}, "notes": ["Coordinates of k are in the reciprocal axes of the conventional cell."], "structure": {"cell": {"a": 11.917, "b": 6.742, "c": 6.959, "beta": 125.58}, "sites": [["Ga", "4i", 0.1599, 1, 0.0875], ["Cl", "4g", 0, 0.2414, 0], ["Cl", "4i", 0.1937, 1, 0.8192], ["Cl", "4i", 0.3231, 1, 0.4498]], "relaxed_in": "r²SCAN+rVV10", "starting_structure": "a calculated one from the Materials Project"}, "values": {"band_gap_eV": 5.61, "gap_type": "direct", "valence_top_at": "Γ", "conduction_bottom_at": "Γ", "least_direct_gap_eV": 5.61, "band_gap_with_spin_orbit_eV": 5.6}, "ground_state": {"method": "r²SCAN+rVV10", "program": "dft", "energy_above_hull_meV_per_atom": 0, "band_gap_eV": 4.7, "magnetic_order": "none"}, "notes_on_the_results": {"notes": ["The valence bands are as high at a point near k = (0.36, 0, −0.12), to within 0.01 eV.", "The gap with spin–orbit coupling is HSE06's, less the 0.01 eV that the coupling takes from the gap in r²SCAN on this structure.", "The remaining notes are on the crystal's structure and ground state.", "The crystal's relaxation began in space group P-1 with 8 atoms in the primitive cell, and ended within 0.03 Å of the higher symmetry of space group C2/m."]}, "run_times": {"this_property": ["HSE06 single point with band energies (8 atoms, 3×3×3 k-mesh, bands at 9 k-points): 18 s on 16 vCPUs (Intel Xeon).", "r²SCAN single point (8 atoms, 48 k-points): 9 s on 4 vCPUs (Intel Xeon).", "r²SCAN single point (8 atoms, 6×6×6 k-mesh): 16 s on 16 vCPUs (Intel Xeon).", "r²SCAN single point with band energies (8 atoms, 48 k-points, bands at 113 k-points): 6 s on 16 vCPUs (Intel Xeon).", "r²SCAN single point with band energies (8 atoms, 48 k-points, bands at 22 k-points): 9 s on 4 vCPUs (Intel Xeon).", "r²SCAN+SOC single point with band energies (8 atoms, 48 k-points, with a search for the band edges over many further k-points): 28 s on 16 vCPUs (Intel Xeon).", "Together these used 19 vCPU-minutes.", "Of these, the runs added for a study of the band edges with spin–orbit coupling (methods run: r²SCAN, r²SCAN+SOC) used 15 vCPU-minutes.", "A calculation may also rest on runs that weren't added for it."]}}